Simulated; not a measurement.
{"formula": "NiMnTe6", "space_group": "R-3", "property": "magnetic ground state among collinear orders", "method": {"name": "r²SCAN", "program": "dft", "known_error": "On metals of V to Ni other than oxides and halides in our tests, it told rightly whether a magnet has a net moment or is an antiferromagnet in 82 of 96, made strong magnets' net moments 14% too large on average, and gave moments to 13 of 22 that have no magnetic order. Its competing phases and elements may have used any of our builds. Put on one zero, their energies agreed within 0.13 meV per atom in nine of ten, but about one magnetic run in fifty ended in another state."}, "notes": ["The moments are spins alone, and a site's is that within a sphere whose radius is about 0.4 of its atom's shortest bond.", "The values with spin–orbit coupling rest on a further run, with no atom moved and the spins started along c. All the others leave it out.", "Plain r²SCAN's moments in the antiferromagnetic metals that we tested were about right where the measured ones are large, but 1 to 2 μB too high where those are about 2 μB or less. Plain r²SCAN also gives moments, small or large, to many metals that have no magnetic order."], "caution": "Some of these results are doubtful; see the notes after them.", "structure": {"cell": {"a": 6.736, "c": 15.662}, "sites": [["Ni", "3a", 0, 0, 0], ["Mn", "3b", 0, 0, 0.5], ["Te", "18f", 0.0208, 0.3227, 0.7522]], "relaxed_in": "r²SCAN", "starting_structure": "a calculated one from the Alexandria database"}, "values": {"magnetic_order": "antiferromagnetic", "kind_of_order_is_decided_in_this_method": true, "net_moment_μB_per_formula_unit": 0.0, "site_moments_μB": {"Mn": [3.69, -3.69], "Te": [0.09, -0.09]}, "with_spin_orbit": {"sizes_of_spin_moments_μB": {"Mn": 3.71}}, "without_it_on_the_same_k_points": {"sizes_of_spin_moments_μB": {"Mn": 3.7}}, "list_of_orders": [{"order": "the ground state's order (spins opposed in all of the Mn–Mn pairs at 6.50 Å)", "energy_meV_per_magnetic_atom": -20}, {"order": "parallel spins", "energy_meV_per_magnetic_atom": 0}, {"order": "spins opposed in 2/3 of the Mn–Mn pairs at 6.50 Å", "energy_meV_per_magnetic_atom": 62}, {"order": "spins opposed in 1/3 of the Mn–Mn pairs at 6.50 Å", "energy_meV_per_magnetic_atom": 64}]}, "ground_state": {"method": "r²SCAN", "program": "dft", "energy_above_hull_meV_per_atom": 151}, "notes_on_the_results": {"notes": ["By their coarse meshes of k-points, the list's energies can be several meV off.", "Spins are opposed in all of the Mn–Mn pairs at 6.51 Å and in none at 6.74 Å. The spins form alternating (001) layers, 5.2 Å apart. With its spins parallel, the net moment is 2.62 μB per formula unit, which counts the spin outside the spheres too.", "This is the lowest state found from six collinear starts. The list's distances and energies, per Mn, are from rougher runs with fewer k-points, on the structure relaxed from parallel spins. With the two compared states relaxed and with the full k-points, this state lies 25 meV per Mn below parallel spins."]}}